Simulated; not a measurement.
{"formula": "Cr2AlC", "space_group": "P6_3/mmc", "property": "sound speeds, the Debye temperature, and rough estimates of the thermal conductivity", "method": {"name": "Christoffel's equation for sound, starting from the crystal as relaxed in BLYP", "program": "dft", "run_in": "BLYP", "by_quantity": ["Debye temperature, longitudinal speed of sound, transverse speed of sound: BLYP, from the elastic constants"], "in_general": "The elastic constants, from strained cells in the ground state's own method, give the speeds and the Debye temperature. Cahill's model gives the conductivity of a glass, and Slack's formula a rough one for the crystal, with no scattering calculated and the anharmonicity guessed from Poisson's ratio. In our test on 51 measured crystals, with r²SCAN's elastic constants, Slack's was typically off by a factor of 2.6, either way. The ground state's own program gives the stresses. Our own scripts fit the elastic constants to them, and apply the published formulas."}, "values": {"longitudinal_sound_speed_of_a_polycrystal_in_km/s": 7.71, "shear_sound_speed_of_a_polycrystal_in_km/s": 4.71, "Debye_mean_of_the_sound_speeds_in_km/s": 5.2, "highest_sound_speed_in_any_direction_in_km/s": 7.8, "lowest_sound_speed_in_any_direction_in_km/s": 4.64, "acoustic_impedance_of_a_polycrystal_in_MRayl": 39.5, "Debye_temperature_from_the_elastic_constants_in_K": 684, "least_lattice_thermal_conductivity_at_300_K_by_Cahill's_model_in_W/(m_K)": 1.42, "lattice_thermal_conductivity_at_300_K_by_Slack's_formula_in_W/(m_K)": null}, "structure": {"cell": {"a": 2.895, "c": 12.763}, "sites": [["Cr", "4f", "1/3", "2/3", 0.5847], ["Al", "2c", "1/3", "2/3", 0.25], ["C", "2a", 0, 0, 0]], "relaxed_in": "BLYP", "starting_structure": "a calculated one from the Materials Project"}, "notes_on_the_results": {"notes": ["Sound, from the elastic constants by the DFT code's BLYP: in a polycrystal 7.71 km/s lengthwise and 4.71 in shear, from a bulk modulus of 154 GPa, a shear modulus of 113 GPa and a density of 5.13 g/cm³. Its acoustic impedance is 39.5 MRayl.", "The three waves' speeds in km/s are 7.68, 4.84 and 4.64 along a; 7.80, 4.64 and 4.64 along c. Over all directions they range from 4.64 to 7.80.", "Debye temperature: 684 K, from a mean speed of 5.20 km/s, which is over the single crystal's directions and weights the slowest waves most.", "Cahill's model gives 1.42 W/(m K) at 300 K for the conductivity that its lattice would have as a glass, which is roughly the least that it could have.", "In BLYP it is a metal, whose electrons carry and scatter heat, so Slack's estimate is left out."]}, "run_times": {"this_calculation": ["BLYP relaxation in a fixed cell for the elastic constants, 7 runs (16 atoms, 1,932 k-points, spin-polarised): from 2.2 min to 3.9 min (both of those: 4 steps) on 16 vCPUs (AMD EPYC), summing to 22 min."]}}